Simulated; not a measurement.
{"formula": "HfV6Sn4", "space_group": "R-3m", "property": "Bader charges", "method": {"name": "r²SCAN, with Bader's analysis of the density", "program": "our DFT code", "known_error": "In our tests on over 100 crystals, our DFT code's and VASP's mean charges of an element differed by 0.01 e in the median, and by about 0.3 e at most, in perchlorates, where our DFT code's match a calculation with all the electrons."}, "notes": ["Sites are numbered by element in the order of the structure's list, and are given only where an element's atoms differ by 0.05 e or more.", "A Bader charge is not an oxidation state: in a salt it's usually smaller, and in an alloy it also counts how the atoms share the space.", "Our own script averages the atoms' charges, and gives any maximum of the density on a bond between two like atoms of a non-metal or metalloid to those atoms.", "Electrons between the atoms, as in an electride, count as an atom's unless the density has a maximum there.", "The values leave out spin–orbit coupling.", "The remaining notes are on the crystal's structure and ground state.", "r²SCAN can give a metal moments that are too large, or that the real one lacks, and can choose the wrong order."], "caution": "The crystal's structure or ground state is in some doubt; see the notes after the results.", "structure": {"cell": {"a": 5.494, "c": 21.807}, "sites": [["Hf", "3a", 0, 0, 0], ["V", "18h", 0.1531, 0.8469, 0.4389], ["Sn", "6c", 0, 0, 0.1298], ["Sn", "6c", 0, 0, 0.3296]], "relaxed_in": "r²SCAN", "starting_structure": "a calculated one from the Open Quantum Materials Database"}, "values": {"mean_charges_e": {"Hf": 1.4, "V": 0.53, "Sn": -1.14}, "charges_of_unlike_sites_e": {"Sn1": -1.23, "Sn2": -1.05}, "mean_basin_volumes_Å3": {"Hf": 16.4, "V": 12.8, "Sn": 24.2}}, "ground_state": {"method": "r²SCAN", "program": "our DFT code", "energy_above_hull_meV_per_atom": 55, "magnetic_order": "ferrimagnetic", "kind_of_order_is_decided_in_this_method": false}, "notes_on_the_results": {"notes": ["The remaining notes are on the crystal's structure and ground state.", "The magnetic order is undecided, since the lowest states are too close to rank with confidence.", "In its magnetic order, a distortion strains the crystal by up to 0.4% and shifts atoms by up to 0.03 Å, which is averaged out in the structure that is given."]}, "run_times": {"this_property": ["Our DFT code, r²SCAN single point with Bader charges (11 atoms, 486 k-points, spin-polarised): 1.8 min on 16 vCPUs (AMD EPYC)."]}}